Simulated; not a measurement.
{"formula": "C2H4N6O4", "space_group": "P-1", "property": "orbital make-up of the electronic states", "method": {"name": "r²SCAN+rVV10, with Löwdin's projections of the states", "program": "our DFT code", "known_error": "In our tests on 61 crystals, our DFT code and VASP agreed within 0.05 eV on a centre and 1 point on a share nine times in ten, but another choice of orbitals often changes a share by 10 to 60% of itself, and typically moves a centre by 0.1 eV, or by 0.3 for an early metal's d and 0.7 for a metal's p."}, "notes": ["Our DFT code projects the states on free atoms' orbitals, made orthogonal by Löwdin's method, and our own script averages over energy, so counts and shares are approximate.", "A shell's centre is the mean energy of the middle 80% of its filled states, over all its element's atoms, and its marks are the means around their 10% and 90% points. Its count includes its share of the bonds, so a formally empty shell has one too.", "Energies are from the valence-band top, and states are counted down to −12 eV. A shell may have gaps between its marks, so its centre is a mean and needn't be a level. Weight in a distant band can pull a mark far out, and the centre too.", "The shares of the highest filled and the lowest empty state are means over any states that are degenerate with them. Those within 0.3 eV can differ, since a flatter band nearby can outweigh that state.", "The rest of the states lies in shells that aren't named, such as most elements' outer s, or in no orbital, as between the atoms.", "The remaining notes are on the crystal's structure and ground state.", "In a crystal of molecules, the gap in r²SCAN+rVV10 was typically 35 to 45% narrower than by G₀W₀ in our tests."], "caution": "Some of these results are doubtful; see the notes after them.", "values": {"filled_shells": {"C 2p": {"electrons_per_atom": 2.4, "centre_eV": -5.03, "lower_mark_eV": -10.4, "upper_mark_eV": -0.3}, "H 1s": {"electrons_per_atom": 0.5, "centre_eV": -6.52, "lower_mark_eV": -7.2, "upper_mark_eV": -5.8}, "O 2p": {"electrons_per_atom": 4.4, "centre_eV": -2.81, "lower_mark_eV": -7.7, "upper_mark_eV": -0.4}, "N 2p": {"electrons_per_atom": 3.0, "centre_eV": -4.91, "lower_mark_eV": -8.4, "upper_mark_eV": -0.5}}, "shares_within_0.3_eV_of_the_valence_band_top_percent": {"O 2p": 44, "N 2p": 30, "C 2p": 20, "the rest": 6}, "shares_within_0.3_eV_of_the_conduction_band_bottom_percent": {"O 2p": 50, "N 2p": 40, "C 2p": 7, "the rest": 2}, "shares_of_the_highest_filled_state_percent": {"O 2p": 39, "N 2p": 29, "C 2p": 27, "the rest": 4}, "shares_of_the_lowest_empty_state_percent": {"O 2p": 51, "N 2p": 39, "C 2p": 8, "the rest": 2}}, "structure": {"cell": {"a": 9.012, "b": 9.263, "c": 9.543, "alpha": 61.87, "beta": 77.89, "gamma": 65.03}, "sites": [["C", "2i", 0.0228, 0.2428, 0.4304], ["C", "2i", 0.0628, 0.6609, 0.4822], ["C", "2i", 0.4494, 0.8358, -0.002], ["C", "2i", 0.4634, 0.3442, 0.9182], ["H", "2i", 0.0296, 0.7787, 1.0068], ["H", "2i", 0.0355, 0.2676, 0.1141], ["H", "2i", 0.1065, 0.3165, 0.9251], ["H", "2i", 0.1639, 0.104, 0.0599], ["H", "2i", 0.3655, 0.324, 0.5256], ["H", "2i", 0.4341, 0.7692, 0.4376], ["H", "2i", 0.4964, 0.1879, 0.4438], ["H", "2i", 0.4964, 0.3922, 0.3812], ["O", "2i", 0.0039, 0.1354, 0.7733], ["O", "2i", 0.1402, 0.5911, 0.2726], ["O", "2i", 0.1642, 0.9913, 0.3976], ["O", "2i", 0.2294, 0.4291, 0.0554], ["O", "2i", 0.2518, 0.0277, 0.5696], ["O", "2i", 0.3321, 0.6253, 0.8929], ["O", "2i", 0.3559, 0.1087, 0.7947], ["O", "2i", 0.4619, 0.1059, 0.2576], ["N", "2i", 0.0307, 0.6584, 0.718], ["N", "2i", 0.0655, 0.7088, 0.3164], ["N", "2i", 0.0688, 0.2266, 0.0242], ["N", "2i", 0.1434, 0.5062, 0.7226], ["N", "2i", 0.1544, 0.0752, 0.4699], ["N", "2i", 0.1665, 0.5058, 0.5808], ["N", "2i", 0.3334, 0.4743, 0.9606], ["N", "2i", 0.3474, 0.8916, 0.1017], ["N", "2i", 0.373, 0.7541, 0.2421], ["N", "2i", 0.4473, 0.9537, 0.834], ["N", "2i", 0.4807, 0.2825, 0.4779], ["N", "2i", 0.4859, 0.6092, 0.2321]], "relaxed_in": "r²SCAN+rVV10", "starting_structure": "a measured one from the Crystallography Open Database"}, "ground_state": {"method": "r²SCAN+rVV10", "program": "our DFT code", "energy_above_hull_meV_per_atom": 581, "magnetic_order": "none"}, "notes_on_the_results": {"notes": ["What a shell has below the lowest energy that is counted, as in the 2s bands of N, O and F, is left out, so its count can be short. That limit may run through a band here, so the marks and centres of C 2p may depend on it."]}, "run_times": {"this_property": ["Our DFT code, r²SCAN+rVV10 single point with density of states (64 atoms, 36 k-points, 392-point k-mesh for the density of states): 9.0 min on 16 vCPUs (Intel Xeon)."]}}